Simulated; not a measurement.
{"formula": "BaSn5", "space_group": "P6/mmm", "property": "sound speeds, the Debye temperature, and rough estimates of the thermal conductivity", "method": {"name": "Christoffel's equation for sound, starting from the crystal as relaxed in r²SCAN", "program": "dft", "run_in": "r²SCAN", "by_quantity": ["Debye temperature, longitudinal speed of sound, transverse speed of sound: r²SCAN, from the elastic constants"], "in_general": "The elastic constants, from strained cells in the ground state's own method, give the speeds and the Debye temperature. Cahill's model gives the conductivity of a glass, and Slack's formula a rough one for the crystal, with no scattering calculated and the anharmonicity guessed from Poisson's ratio. In our test on 51 measured crystals, with r²SCAN's elastic constants, Slack's was typically off by a factor of 2.6, either way. The ground state's own program gives the stresses. Our own scripts fit the elastic constants to them, and apply the published formulas."}, "values": {"longitudinal_sound_speed_of_a_polycrystal_in_km/s": 2.95, "shear_sound_speed_of_a_polycrystal_in_km/s": 1.46, "Debye_mean_of_the_sound_speeds_in_km/s": 1.58, "highest_sound_speed_in_any_direction_in_km/s": 3.14, "lowest_sound_speed_in_any_direction_in_km/s": 1.03, "acoustic_impedance_of_a_polycrystal_in_MRayl": 19.6, "Debye_temperature_from_the_elastic_constants_in_K": 151, "least_lattice_thermal_conductivity_at_300_K_by_Cahill's_model_in_W/(m_K)": 0.33, "lattice_thermal_conductivity_at_300_K_by_Slack's_formula_in_W/(m_K)": null}, "structure": {"cell": {"a": 5.395, "c": 7.233}, "sites": [["Ba", "1a", 0, 0, 0], ["Sn", "1b", 0, 0, 0.5], ["Sn", "4h", "1/3", "2/3", 0.2966]], "relaxed_in": "r²SCAN", "starting_structure": "a calculated one from the Materials Project"}, "notes_on_the_results": {"notes": ["Sound, from the elastic constants by the DFT code's r²SCAN: in a polycrystal 2.95 km/s lengthwise and 1.46 in shear, from a bulk modulus of 39.0 GPa, a shear modulus of 14.2 GPa and a density of 6.66 g/cm³. Its acoustic impedance is 19.6 MRayl.", "The three waves' speeds in km/s are 3.14, 1.72 and 1.03 along a; 3.04, 1.72 and 1.72 along c. Over all directions they range from 1.03 to 3.14.", "Debye temperature: 151 K, from a mean speed of 1.58 km/s, which is over the single crystal's directions and weights the slowest waves most.", "Cahill's model gives 0.33 W/(m K) at 300 K for the conductivity that its lattice would have as a glass, which is roughly the least that it could have.", "In r²SCAN it is a metal, whose electrons carry and scatter heat, so Slack's estimate is left out."]}, "run_times": {"this_calculation": ["r²SCAN relaxation in a fixed cell for the elastic constants, 4 runs (6 atoms, 1,690 k-points): from 28 s (4 steps) to 2.5 min (7 steps) on 16 vCPUs (AMD EPYC), summing to 5.1 min."]}}